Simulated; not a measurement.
{"formula": "WSi2", "space_group": "P6_222", "property": "point defect", "of": {"defect": "interstitial H"}, "method": {"name": "HSE06 supercell at one k-point, with the atoms held where r²SCAN left them after a search in PBEsol, and corrected for its size", "program": "VASP 6.6.1, with our DFT code for the band gap and the permittivities, and pydefect 0.10.1 for the correction", "known_error": "Hydrogen's levels were 0.09 eV from measured ones on average in eight semiconductors."}, "notes": ["Charges from +1 to −1 were calculated, in a supercell of 72 atoms whose images lie 10.3 Å apart. There, at one mean-value k-point, away from Γ, VASP relaxed twelve defect structures with PBEsol, and then, with r²SCAN, the best at each charge that the defect held. A relaxation stops, often at its first step in the second functional, once it is predicted to gain under 4 meV more in the first or 8 meV in the second, and that gain is counted. One that runs out of steps may have up to 50 meV left. The size correction (after Kumagai and Oba) uses a static permittivity of 48 to 52 by axis.", "Only the nearest neighbours are listed, so longer bonds may be left out.", "A shallow level's depth isn't the hybrid's own, since the model takes its mass and permittivity from the study in r²SCAN.", "The remaining notes are on the crystal's structure and ground state.", "A real form can lie above another if it is made at high pressure or temperature. DFT can also misrank two forms, as r²SCAN puts rutile above anatase, and hcp Co above bcc.", "In an intermetallic compound, boride, carbide or silicide of a transition metal, the gap in r²SCAN can be too wide as well as too narrow."], "caution": "Some of these results are doubtful; see the notes after them.", "values": {"host_band_gap_eV": 0.44, "stable_charges": [1, 0], "transition_levels": [{"charges": "+1/0", "above_valence_band_eV": 0.44, "below_conduction_band_eV": 0.0, "kind": "shallow donor"}]}, "structure": {"cell": {"a": 4.58, "c": 6.609}, "sites": [["W", "3c", 0.5, 0, 0], ["Si", "6i", 0.1636, 0.3272, 0]], "relaxed_in": "r²SCAN", "starting_structure": "a calculated one from the Materials Project"}, "ground_state": {"method": "r²SCAN", "program": "our DFT code", "energy_above_hull_meV_per_atom": 72, "magnetic_order": "none"}, "notes_on_the_results": {"notes": ["VASP then ran HSE06 on two of the defect's structures and on the perfect cell, with the atoms held. Those are the states that were stable in r²SCAN or might become so, and the hybrid hasn't tested any other charge. The valence-band top is the perfect cell's highest level, moved by r²SCAN's step from its k-point to the true top, and the gap of 0.4 eV is HSE06's by our DFT code. These values leave out spin–orbit coupling, which narrows the ground state's gap by 0.02 eV.", "As the Fermi level rises through the gap, the defect's charge goes from +1 to 0. (+1/0) is shallow: no deeper state of its electron was found, and a hydrogen-like model with a calculated band mass of 0.38 free-electron masses binds it by under 0.01 eV. No negative state was found to be stable in the gap.", "Counting from the valence-band top, the study from r²SCAN's energies, in the same gap, has (+1/0) shallow, under 0.01 eV from the conduction-band bottom by a hydrogen-like model.", "At a charge of +1, it has 2 Si at 1.80 Å and 2 W at 1.87 Å.", "In HSE06 some of the charge is in a band at a charge of 0, so that state is left out.", "These further numbers aren't settled. A state at a charge of 0 isn't counted, since some of the charge is in a band. If it is counted, then by HSE06's own states, at +1 and 0, (+1/0) lies 0.18 eV inside the conduction band. The energy of so spread an electron depends on the cell. At its one k-point, the perfect crystal's lowest empty level lies 0.39 eV above the conduction-band bottom, and the electron gains up to 0.14 eV by exchange with itself.", "The remaining notes are on the crystal's structure and ground state.", "The crystal lies 72 meV per atom above another structure of this formula, a measured one (COD 1532195) in space group I4/mmm."]}, "run_times": {"this_property": ["Our DFT code, r²SCAN single point (9 atoms, 100 k-points): 5 s on 4 vCPUs (AMD EPYC).", "Our DFT code, HSE06 single point with band energies (9 atoms, 144 k-points, bands at 3 k-points): 39 s on 16 vCPUs (AMD EPYC).", "Our DFT code, r²SCAN single point with band energies (9 atoms, 245 k-points, bands at 4 k-points): 7 s on 4 vCPUs (AMD EPYC).", "Our DFT code, r²SCAN DFPT Γ-point phonons, permittivity and Born charges with their ground state (9 atoms, 245 k-points, 700-point k-mesh for the density and further k-points of its own for the field's response): 25 s on 16 vCPUs (AMD EPYC).", "pydefect, finite-size charge corrections, 13 runs: 2 s each on 4 vCPUs, summing to 26 s.", "Its runs, timed or not, include those on the perfect crystal, and the semilocal search for the defect's structures."]}}